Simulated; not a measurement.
{"material": "ZrBe5", "space_group": "P6/mmm (191)", "method": "Plane-wave PAW DFT in our DFT code, on a perfect, fully ordered crystal, which may really be disordered, or stable only at another pressure or temperature. The main method, r²SCAN, relaxed it at 0 K within its space group, and searched its primitive cell for a lower electronic or magnetic state. Its Fermi surface is in r²SCAN, PBEsol, LAK (the meta-GGA of Lebeda, Aschebrock and Kümmel), HSE06 and r²SCAN with spin–orbit coupling, all from that structure and any moments, with no further search. Spin–orbit coupling is left out unless it's named. The interpolated bands were cut into sheets at a row of energies, for a thermal mean at 295 K, and Chambers's formula was summed over the electrons' semiclassical orbits on them, without magnetic breakdown. Except in any section on phonons, the scattering isn't calculated. Every state is assumed to have either the same mean free path λ or the same relaxation time, whose size then cancels from the weak-field Hall coefficient.", "definitions": "The Hall tensor R is that of E = (R B) × J, and is negative for electrons. Its mean is a third of its trace. The Hall density is 1/|eR|, from that mean, and counts the carriers only for a single round pocket. ρλ is the resistivity times an equal path, and its mean is that of the mean conductivity. The Hall mobility is the size of the mean R over the mean resistivity, so in an anisotropic metal it mixes directions. It's left out where the anisotropy is extreme, or puts it above the mobility for every choice of axes. The ballistic conductance is per area of the named plane. x lies along a, y in the plane of a and b, and z at right angles to both.", "tests": "Our tests, as shares of a Hall tensor's largest component (or of 0.5e-10 m³/C, if that is more), for assumed scattering: in the main method, finer meshes and sheets moved about 4,000 metals' tensors at 0 K by a median 0.3%, about one in 100 by over 10%, and the worst by 56%. Our own sum over the triangles stands in for the orbits where the usual sheets failed, where ρλ differs over tenfold between directions, or where the tensors at 0 and 295 K lie very far apart. In PBEsol, VASP with BoltzTraP2 repeated 131 cells of up to 8 atoms within a median 2.5% for equal paths and 5% for equal times, though a tenth were over about 20% off, and the worst 73%. The finer settings moved the mean transverse magnetoresistance at 100 T nm by a median 0.3% of itself and up to 20%, where it's over 0.001%. HSE06's k-mesh is twice as coarse as the others', and neither it nor the phonons' meshes were tested.", "lab_check": "Our Hall coefficients missed their lab check, which was fixed beforehand for equal paths. In 15 nonmagnetic compounds at room temperature, two of them silicides and none an aluminide, the main method's differed from the measured ones by a median 59%, with one sign wrong, and 5 of 14 elements' signs were wrong too. For equal times the compounds' differed by 57%, with no sign wrong. With the phonons' own scattering they differed by 39%, with no sign wrong, in the 14 that gave a value. Most of the measurements are of films or were read off figures, and three doubtful ones were left out. Other studies of three of our worst misses, which we looked for only afterwards, differ from those used by up to tenfold and lie nearer to ours, so these figures may overstate our errors up to twofold.", "series": ["The Be–Zr system: Hall coefficients", "Crystals in P6/mmm with 2+3 Be and 1 X in the primitive cell: Hall coefficients"], "with_the_phonons'_scattering": "Its phonons weren't calculated, so its stability is unchecked too.", "Hall_coefficient_at_295_K_for_assumed_scattering_1e-10_m3_C": {"r²SCAN": {"equal_mean_free_paths": {"field along a": 6.78, "field along c": 8.31, "mean": 7.29}, "equal_relaxation_times": {"field along a": 7.24, "field along c": 12.2, "mean": 8.87}}, "PBEsol": {"equal_mean_free_paths": {"field along a": 7.37, "field along c": 8.9, "mean": 7.88}, "equal_relaxation_times": {"field along a": 7.61, "field along c": 12.6, "mean": 9.28}}, "LAK": {"equal_mean_free_paths": {"field along a": 5.83, "field along c": 7.81, "mean": 6.49}, "equal_relaxation_times": {"field along a": 7.02, "field along c": 11.6, "mean": 8.55}}, "HSE06": {"equal_mean_free_paths": {"field along a": 6.07, "field along c": 8.4, "mean": 6.85}, "equal_relaxation_times": {"field along a": 7.43, "field along c": 11.9, "mean": 8.93}}, "r²SCAN with spin–orbit coupling": {"equal_mean_free_paths": {"field along a": 6.8, "field along c": 8.34, "mean": 7.31}, "equal_relaxation_times": {"field along a": 7.27, "field along c": 12.3, "mean": 8.93}}}, "its_mean_for_equal_paths": {"sign": "All 5 methods with a value have it positive, though they share that assumption.", "range_across_methods_1e-10_m3_C": 1.39, "as_percent_of_their_mean_size": 19.0}, "from_that_mean": {"r²SCAN": {"sign": "as of holes", "Hall_density_1e22_per_cm3": 0.856, "Hall_density_per_atom": 0.0891, "Hall_mobility_for_each_nm_of_path_cm2_V_s": 3.74}, "PBEsol": {"sign": "as of holes", "Hall_density_1e22_per_cm3": 0.792, "Hall_density_per_atom": 0.0824, "Hall_mobility_for_each_nm_of_path_cm2_V_s": 3.96}, "LAK": {"sign": "as of holes", "Hall_density_1e22_per_cm3": 0.962, "Hall_density_per_atom": 0.1, "Hall_mobility_for_each_nm_of_path_cm2_V_s": 3.37}, "HSE06": {"sign": "as of holes", "Hall_density_1e22_per_cm3": 0.912, "Hall_density_per_atom": 0.0948, "Hall_mobility_for_each_nm_of_path_cm2_V_s": 3.51}, "r²SCAN with spin–orbit coupling": {"sign": "as of holes", "Hall_density_1e22_per_cm3": 0.853, "Hall_density_per_atom": 0.0888, "Hall_mobility_for_each_nm_of_path_cm2_V_s": 3.74}}, "by_band_in_r²SCAN_for_equal_paths": {"about": "The bands near the Fermi level, upwards in energy, but for those with next to no part. Two that a screw axis sticks together on a face of the zone count as one.", "bands": [{"percent_of_the_conductivity": 60.2, "part_of_the_mean_Hall_coefficient_1e-10_m3_C": 12.1}, {"percent_of_the_conductivity": 39.8, "part_of_the_mean_Hall_coefficient_1e-10_m3_C": -4.86}]}, "magnetoresistance": {"about": "The rise of the resistivity in a field, in % and to no finer than 0.001, for equal paths. It depends only on the field times the path. A mean is over fields and currents along x, y and z. These values have no lab check.", "transverse_mean": {"r²SCAN": {"100 T nm": 1.8, "1000 T nm": 76.0}, "PBEsol": {"100 T nm": 1.9, "1000 T nm": 78.0}, "LAK": {"100 T nm": 1.8, "1000 T nm": 74.0}, "HSE06": {"100 T nm": 1.7, "1000 T nm": 74.0}, "r²SCAN with spin–orbit coupling": {"100 T nm": 1.7, "1000 T nm": 76.0}}, "longitudinal_mean": {"r²SCAN": {"100 T nm": 0.47, "1000 T nm": 6.3}, "PBEsol": {"100 T nm": 0.48, "1000 T nm": 6.3}, "LAK": {"100 T nm": 0.47, "1000 T nm": 6.5}, "HSE06": {"100 T nm": 0.43, "1000 T nm": 6.0}, "r²SCAN with spin–orbit coupling": {"100 T nm": 0.41, "1000 T nm": 6.1}}, "in_r²SCAN_at_100_T_nm": {"field along x": {"current along x": 0.47, "current along y": 1.3, "current along z": 2.3}, "field along y": {"current along x": 1.3, "current along y": 0.47, "current along z": 2.3}, "field along z": {"current along x": 1.8, "current along y": 1.8, "current along z": 0.46}}}, "Fermi_surface": {"r²SCAN": {"rho_lambda_1e-16_ohm_m2": {"along a": 19.1, "along c": 20.3, "mean": 19.5}, "mean_speed_1e5_m_s": 5.11, "ballistic_conductance_1e15_S_m2": {"(0001)": 0.364, "(10-10)": 0.386, "(11-20)": 0.384, "(10-11)": 0.385}}, "PBEsol": {"rho_lambda_1e-16_ohm_m2": {"along a": 19.8, "along c": 20.1, "mean": 19.9}, "mean_speed_1e5_m_s": 4.76, "ballistic_conductance_1e15_S_m2": {"(0001)": 0.364, "(10-10)": 0.374, "(11-20)": 0.373, "(10-11)": 0.38}}, "LAK": {"rho_lambda_1e-16_ohm_m2": {"along a": 18.5, "along c": 21.0, "mean": 19.3}, "mean_speed_1e5_m_s": 5.23, "ballistic_conductance_1e15_S_m2": {"(0001)": 0.356, "(10-10)": 0.396, "(11-20)": 0.394, "(10-11)": 0.386}}, "HSE06": {"rho_lambda_1e-16_ohm_m2": {"along a": 18.6, "along c": 21.5, "mean": 19.5}, "mean_speed_1e5_m_s": 5.73, "ballistic_conductance_1e15_S_m2": {"(0001)": 0.352, "(10-10)": 0.393, "(11-20)": 0.392, "(10-11)": 0.381}}, "r²SCAN with spin–orbit coupling": {"rho_lambda_1e-16_ohm_m2": {"along a": 19.2, "along c": 20.4, "mean": 19.6}, "mean_speed_1e5_m_s": 5.1, "ballistic_conductance_1e15_S_m2": {"(0001)": 0.362, "(10-10)": 0.385, "(11-20)": 0.383, "(10-11)": 0.384}}}, "at_0_K": {"Hall_coefficient_1e-10_m3_C": {"r²SCAN": {"equal_mean_free_paths": {"field along a": 7.79, "field along c": 10.1, "mean": 8.55}, "equal_relaxation_times": {"field along a": 7.56, "field along c": 12.6, "mean": 9.25}}}, "largest_change_of_a_component_with_finer_meshes_and_sheets_in_r²SCAN": {"equal_mean_free_paths": {"1e-10_m3_C": 0.034, "percent_of_the_largest_component": 0.3}, "equal_relaxation_times": {"1e-10_m3_C": 0.01, "percent_of_the_largest_component": 0.1}}}, "copper_calculated_likewise": {"Hall_coefficient_at_295_K_1e-10_m3_C": {"with_the_phonons'_scattering": {"r²SCAN": -0.399, "PBEsol": -0.389, "RPBE": -0.477}, "equal_mean_free_paths": {"r²SCAN": -0.357, "PBEsol": -0.358, "LAK": -0.35, "HSE06": -0.375}, "equal_relaxation_times": {"r²SCAN": -0.452, "PBEsol": -0.453, "LAK": -0.444, "HSE06": -0.472}}, "transverse_magnetoresistance_at_100_T_nm_percent": {"r²SCAN": 0.027, "PBEsol": 0.027, "LAK": 0.027, "HSE06": 0.028}}, "structure_in_r²SCAN": {"conventional_cell": {"lengths_A": [4.5643, 4.5643, 3.4593], "angles_deg": [90.0, 90.0, 120.0]}, "primitive_vectors_A": [[4.5643, 0.0, 0.0], [-2.2822, 3.9528, 0.0], [0.0, 0.0, 3.4593]], "fractional_sites": [["Zr", 0.0, 0.0, 0.0], ["Be", 0.3333, 0.6667, 0.0], ["Be", 0.6667, 0.3333, 0.0], ["Be", 0.5, 0.0, 0.5], ["Be", 0.0, 0.5, 0.5], ["Be", 0.5, 0.5, 0.5]]}, "run_times": ["r²SCAN relaxation of the crystal, with a search for lower electronic states, in our DFT code (6 atoms): 33 s on 32 vCPUs (Intel Xeon).", "r²SCAN Fermi sheets at 295 K, with their orbits in a magnetic field, in our DFT code (6 atoms): 256 s on 16 vCPUs (Intel Xeon).", "r²SCAN Fermi sheets at 0 K, with their orbits in a magnetic field, in our DFT code, 2 runs (6 atoms): 13 to 39 s each on 16 vCPUs (AMD EPYC, Intel Xeon).", "PBEsol Fermi sheets at 295 K, with their orbits in a magnetic field, in our DFT code (6 atoms): 76 s on 16 vCPUs (AMD EPYC).", "LAK Fermi sheets at 295 K, with their orbits in a magnetic field, in our DFT code (6 atoms): 87 s on 16 vCPUs (Intel Xeon).", "HSE06 Fermi sheets at 295 K, with their orbits in a magnetic field, in our DFT code (6 atoms): 82 s on 16 vCPUs (Intel Xeon).", "r²SCAN with spin–orbit coupling Fermi sheets at 295 K, with their orbits in a magnetic field, in our DFT code (6 atoms): 62 s on 16 vCPUs (AMD EPYC)."]}